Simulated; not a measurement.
{"formula": "Sr2LaF7", "space_group": "R3m", "property": "refractive index and optical absorption", "method": {"name": "r²SCAN by independent particles, moved to HSE06's gap, without excitons, local fields, phonons or spin–orbit coupling", "program": "dft", "known_error": "In our tests on 54 crystals with direct gaps over 1.2 eV, it missed the refractive index measured below the gap by 3% on average, while Abbe numbers were about a quarter too high, and absorption near the edge was often only half the measured."}, "notes": ["r²SCAN misplaces the f levels of La, so the transitions from or to them are unreliable.", "The onsets rest on HSE06's gap, which is too narrow in such halides, and leave out excitons, which lower a real edge and so take back part of that error. In our tests on five, that gap lay from 1.5 eV under the measured edge of absorption to 0.3 above it.", "Coordinates of k are in the reciprocal axes of the conventional cell.", "The remaining notes are on the crystal's structure and ground state.", "The gap of a halide in r²SCAN is typically 25 to 35% too narrow, by our tests."], "caution": "Some of these results are doubtful; see the notes after them.", "values": {"refractive_index_at_long_wavelengths": 1.51, "electronic_permittivity": 2.28, "refractive_index_at_589_nm": 1.52, "refractive_index_at_589_nm_by_polarisation": {"across c": 1.52, "along c": 1.51}, "birefringence_at_long_wavelengths": 0.015, "birefringence_at_589_nm": 0.016, "abbe_number": 100, "onset_of_direct_absorption_at_1_per_μm_eV": 7.96, "onset_above_band_gap_eV": 0.06, "onset_of_direct_absorption_at_10_per_μm_eV": 9.07, "direct_absorption_at_589_nm_per_μm": 0, "efficiency_of_an_ideal_solar_cell_0.5_μm_thick_by_direct_absorption_percent": 0.0}, "structure": {"cell": {"a": 4.084, "c": 62.97}, "sites": [["Sr", "3a", 0, 0, 0], ["Sr", "3a", 0, 0, 0.1606], ["Sr", "3a", 0, 0, 0.4399], ["Sr", "3a", 0, 0, 0.7201], ["La", "3a", 0, 0, 0.2764], ["La", "3a", 0, 0, 0.5496], ["F", "3a", 0, 0, 0.0406], ["F", "3a", 0, 0, 0.1201], ["F", "3a", 0, 0, 0.1983], ["F", "3a", 0, 0, 0.237], ["F", "3a", 0, 0, 0.3187], ["F", "3a", 0, 0, 0.4008], ["F", "3a", 0, 0, 0.5097], ["F", "3a", 0, 0, 0.6089], ["F", "3a", 0, 0, 0.6805], ["F", "3a", 0, 0, 0.76], ["F", "3a", 0, 0, 0.8143], ["F", "3a", 0, 0, 0.8793], ["F", "3a", 0, 0, 0.9233], ["F", "3a", 0, 0, 0.9624]], "relaxed_in": "r²SCAN", "starting_structure": "a calculated one from the Alexandria database"}, "ground_state": {"method": "r²SCAN", "program": "dft", "energy_above_hull_meV_per_atom": 68, "magnetic_order": "none"}, "notes_on_the_results": {"notes": ["Every transition is moved up by 2.05 eV, which makes the least direct gap 7.95 eV, as in HSE06. The band gap in HSE06 is 7.90 eV, and without phonons nothing is absorbed between the two.", "The transition across r²SCAN's least direct gap, at a point near k = (0.22, 0.22, 1.5), is forbidden or nearly so: its Kane energy 2|p|²/m is under 0.01 eV. No transition at that point up to 3.0 eV higher has a mean Kane energy of 1 eV.", "The polarisations' onsets lie close together: their spread, from where one reaches 1 per μm to where all do, is 0.04 eV.", "Up to 15 eV, the mean ε₂, smoothed by 0.1 eV, has peaks of 0.50 at 9.3 eV and 3.0 at 13.9 eV.", "Spin–orbit coupling, which is left out, narrows the band gap by 0.07 eV, and may move the onsets by as much.", "The remaining notes are on the crystal's structure and ground state.", "The crystal's relaxation began in space group Cm with 20 atoms in the primitive cell, and ended within 0.03 Å of the higher symmetry of space group R3m."]}, "run_times": {"this_property": ["HSE06 single point with band energies (20 atoms, 25 k-points, bands at 10 k-points): 57 s on 16 vCPUs (AMD EPYC).", "r²SCAN single point with independent-particle optics (20 atoms, 60 k-points, 192 bands, k·p interpolation between the k-points): 76 s on 4 vCPUs (AMD EPYC).", "r²SCAN single point with independent-particle optics (20 atoms, 60 k-points, 1 k-point for the optics, 88 empty bands): 68 s on 4 vCPUs (AMD EPYC).", "Together these used 25 vCPU-minutes."]}}